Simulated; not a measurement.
{"formula": "Cu3Mo2O9", "space_group": "Pnma", "property": "relaxed structure and formation energy", "method": {"name": "r²SCAN", "program": "dft", "known_error": "On oxides and halides in our tests, it missed measured formation enthalpies by 0.07 eV per atom and volumes by 1% on average. Its competing phases and elements may have used any of our builds. Put on one zero, their energies agreed within 0.13 meV per atom in nine of ten, but about one magnetic run in fifty ended in another state."}, "notes": ["The hull is built from a list of measured and predicted phases of these elements, in the same method. Most of those were relaxed by a learned potential and then loosely by DFT, which in a few left the potential's cell as it was.", "In our tests the cohesive energies of 22 transition metals missed by 0.4 eV per atom on average, and a compound carries its elements' errors in proportion.", "A label such as Cu1 counts that element's sites, in the structure's order.", "The formation energy is relative to fcc Cu, bcc Mo and O₂ molecules.", "A real form can lie above another if it is made at high pressure or temperature. DFT can also misrank two forms, as r²SCAN puts rutile above anatase, and hcp Co above bcc.", "r²SCAN can choose the wrong magnetic order, or give one to a crystal that really has none."], "caution": "Some of these results are doubtful; see the notes after them.", "values": {"formation_energy_eV_per_atom": -1.515, "energy_above_hull_meV_per_atom": 10, "cohesive_energy_eV_per_atom": 4.98, "band_gap_eV": 1.21, "gap_is_direct": true, "least_direct_gap_eV": 1.21, "density_g_per_cm3": 4.51, "volume_Å3_per_atom": 13.86, "magnetic_order": "antiferromagnetic", "kind_of_order_is_decided_in_this_method": true, "net_moment_μB_per_formula_unit": 0.0, "dimensions_of_bonding": 3, "is_polar": false, "nearest_neighbours_Å": {"Mo–O": 1.71, "Cu–O": 1.86}, "neighbours": {"Cu1": "6 O (2 at 1.86, 2 at 2.07 and 2 at 2.33 Å) [CuO₆ octahedron, uneven bonds, angles 77 to 103°]", "Cu2": "5 O at 1.88 to 2.11 Å [CuO₅ square pyramid]", "Cu3": "6 O (4 at 1.95 to 1.97 and 2 at 2.39 to 2.57 Å) [CuO₆ octahedron, uneven bonds, angles 77 to 109°]", "Mo1 and Mo2": "4 O at 1.71 to 1.81 Å [MoO₄ tetrahedron]", "O1 and O3": "1 Mo at 1.76 to 1.77 Å and 1 Cu at 1.88 to 1.96 Å (Mo–O–Cu 166 to 172°)", "O2": "4 Cu (2 at 1.86, 1 at 1.93 and 1 at 1.95 Å)", "O4": "1 Mo at 1.71 Å and 1 Cu at 2.39 Å (Mo–O–Cu 158°)", "O5 and O7": "1 Mo at 1.73 to 1.79 Å and 2 Cu (1 at 1.97 to 2.11 and 1 at 2.33 to 2.57 Å)", "O6": "1 Mo at 1.81 Å and 2 Cu at 1.98 and 2.07 Å"}, "shortest_distances_of_other_pairs_Å": {"Cu–Cu": 2.87, "Cu–Mo": 3.47}, "lowest_mixture_of_other_formulas": [{"formula": "CuMoO4", "space_group": "P-1", "share_of_atoms": 0.857, "formation_energy_eV_per_atom": -1.65, "structure_is_from": "the Materials Project"}, {"formula": "CuO", "space_group": "C2/c", "share_of_atoms": 0.143, "formation_energy_eV_per_atom": -0.771, "structure_is_from": "the Materials Project"}], "energy_above_that_mixture_meV_per_atom": 10}, "measured": ["Measured at an unlisted temperature: a = 7.667 Å, b = 6.862 Å and c = 14.608 Å (Acta Crystallographica C, 1997; COD 2006589). The relaxed volume is 1.0% larger. In the measured cell, the relaxed fractional coordinates put every atom within 0.19 Å of its measured place.", "The measured magnetic order is antiferromagnetic, with the spins in chains nearly disordered, at 1.6 K, by neutron diffraction, on a powder (Hase et al., arXiv:1506.08513, 2015).", "The measured ordered moment of its Cu atoms is 0.74 μB, the largest of the copper sites' moments, at 1.6 K, by neutron diffraction, on a powder (Hase et al., arXiv:1506.08513, 2015).", "The measured Néel temperature is 7.9 K, by heat capacity and magnetometry, on a single crystal (Hamasaki et al., arXiv:0803.2787, 2008).", "A real order can be non-collinear, or repeat over a longer distance than any of the few arrangements that are calculated.", "An ordered moment that is measured by neutrons includes the orbital part, and in an antiferromagnet is lowered by zero-point fluctuations of the spins, while a calculated one is the spin within a sphere.", "Measured: volume 13.74 Å³/atom (diffraction)."], "structure": {"cell": {"a": 7.777, "b": 6.835, "c": 14.597}, "sites": [["Cu", "4a", 0, 0, 0], ["Cu", "4c", 0.1561, 0.25, 0.1344], ["Cu", "4c", 0.3023, 0.25, 0.9327], ["Mo", "4c", 0.138, 0.25, 0.3813], ["Mo", "4c", 0.2493, 0.25, 0.6582], ["O", "4c", 0.0435, 0.25, 0.6069], ["O", "4c", 0.0932, 0.25, 0.0066], ["O", "4c", 0.1761, 0.25, 0.2624], ["O", "4c", 0.2232, 0.25, 0.7748], ["O", "4c", 0.4185, 0.25, 0.0976], ["O", "8d", 0.1279, 0.5373, 0.1231], ["O", "8d", 0.2312, 0.0358, 0.4309]], "relaxed_in": "r²SCAN", "before_relaxation": {"source": "a measured one from the Crystallography Open Database", "space_group": "Pnma", "cell": {"a": 7.667, "b": 6.862, "c": 14.608}, "sites": [["Cu", "4a", 0, 0, 0], ["Cu", "4c", 0.1608, 0.25, 0.1405], ["Cu", "4c", 0.2951, 0.25, 0.9359], ["Mo", "4c", 0.1512, 0.25, 0.3852], ["Mo", "4c", 0.2377, 0.25, 0.6662], ["O", "4c", 0.0337, 0.25, 0.6106], ["O", "4c", 0.0902, 0.25, 0.0139], ["O", "4c", 0.1973, 0.25, 0.2689], ["O", "4c", 0.2026, 0.25, 0.782], ["O", "4c", 0.4294, 0.25, 0.0968], ["O", "8d", 0.1392, 0.5382, 0.1339], ["O", "8d", 0.2446, 0.0376, 0.4356]]}}, "notes_on_the_results": {"notes": ["DFT reaches this structure both by itself and after a learned potential has taken the relaxation's first steps. No distortion of lower symmetry was looked for, except any that an order of spins or orbitals brings, so the crystal may be unstable against one.", "Through its 6 O, Cu1 shares edges with 4 Cu, and corners with 2 Cu (Cu–O–Cu 134°) and 4 Mo. Through its 5 O, Cu2 shares edges with 3 Cu, and corners with 4 Mo. Through its 6 O, Cu3 shares edges with 3 Cu, and corners with 5 Mo. Through its 4 O, Mo1 shares corners with 7 Cu. Through its 4 O, Mo2 shares corners with 6 Cu.", "Another structure of this formula, one from the Materials Project in space group P-1, lies 7 meV per atom below the crystal. That structure has a formation energy of −1.522 eV per atom and 13.4 Å³ per atom, and is listed with 28 atoms in its primitive cell. On its own mesh of k-points, that structure's gap is 1.2 eV in r²SCAN (a full calculation may find another magnetic order, and a gap that differs by about 1 eV). The Materials Project or the COD lists a sample in that space group.", "The relaxed crystal is itself among the listed phases, one from the Materials Project, and the Materials Project or the COD lists a sample in its space group.", "In its magnetic order, a distortion shifts atoms by up to 0.01 Å, which is averaged out in the structure that is given.", "The band gap is direct, at Γ.", "Without a U, the gap in r²SCAN of a compound with moments on an open d shell can be several times too narrow."]}, "run_times": {"relaxation_and_ground_state": ["The learned potential PET-MAD, first guess at the structure, which DFT may not use (56 atoms): 14 s on 4 vCPUs (Intel Xeon).", "r²SCAN single point, 68 runs: from 16 s (56 atoms, 18 k-points, light settings) to 2.9 min (56 atoms, 60 k-points, spin-polarised) on 16 vCPUs, summing to 45 min.", "r²SCAN relaxation, 4 runs (56 atoms, spin-polarised): from 61 s (18 k-points, 7 steps) to 1.9 min (24 k-points, 10 steps) on 16 vCPUs (AMD EPYC), summing to 5.5 min.", "r²SCAN single point with band energies, 2 runs (56 atoms, 60 k-points, spin-polarised): 2.2 min (bands at 5 k-points) and 3.3 min (bands at 42 k-points) on 16 vCPUs (AMD EPYC).", "Together these used 15 vCPU-hours."]}}